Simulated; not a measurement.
{"formula": "Th2TaNbN6", "space_group": "P2_1/c", "property": "effective masses", "method": {"name": "r²SCAN without spin–orbit coupling or phonons, as the bare bands' conductivity masses, averaged over each edge's carriers at 300 K", "program": "The DFT code and BoltzTraP2 26.3.1", "known_error": "We have no test on the bands of thorium, whose masses depend strongly on the functional."}, "notes": ["A carrier's mass is the harmonic mean over directions.", "The distance to the next band is the least at one k-point, among the states within 0.1 eV of the edge.", "In reality an actinide's 5f bands are much changed by spin–orbit coupling and by correlation, which are left out, so the figures for any edge that is made of them are only a rough guide."], "structure": {"cell": {"a": 5.677, "b": 5.748, "c": 9.843, "beta": 125.2}, "sites": [["Th", "4e", 0.2556, 0.042, 0.7501], ["Ta", "2a", 0, 0, 0], ["Nb", "2d", 0.5, 0, 0.5], ["N", "4e", 0.1585, 0.0257, 0.2496], ["N", "4e", 0.2502, 0.7015, 0.0475], ["N", "4e", 0.3439, 0.2005, 0.0476]], "relaxed_in": "r²SCAN", "starting_structure": "a calculated one from the Alexandria database"}, "values": {"electron_mass_mₑ": 0.37, "electron_masses_by_direction_mₑ": {"along b": 0.22, "at 3° from a": 0.48, "at 3° from the normal to the ab plane": 0.71}, "electron_density_of_states_mass_mₑ": 0.4, "effective_density_of_conduction_states_at_300_K_per_cm3": 6.4e+18, "conduction_bottom_at": "Γ", "distance_to_the_next_conduction_band_eV": 0.1, "hole_mass_mₑ": 0.45, "hole_masses_by_direction_mₑ": {"along b": 0.3, "at 2° from the normal to the ab plane": 0.55, "at 2° from a": 0.67}, "hole_density_of_states_mass_mₑ": 0.67, "effective_density_of_valence_states_at_300_K_per_cm3": 1.4e+19, "valence_top_at": "Γ", "distance_to_the_next_valence_band_eV": 0.0}, "ground_state": {"method": "r²SCAN", "program": "dft", "energy_above_hull_meV_per_atom": 6, "magnetic_order": "none"}, "notes_on_the_results": {"notes": ["Two bands meet at the valence top, to within 5 meV.", "The remaining notes are on the crystal's structure and ground state.", "At its size, the gap in r²SCAN is typically 20 to 40% too narrow, by our tests, and can be under half the real one."]}, "run_times": {"this_property": ["r²SCAN single point with band energies, 6 runs (20 atoms, 96 k-points): from 21 s (bands at 166 k-points) to 37 s (bands at 265 k-points) on 16 vCPUs (Intel Xeon), summing to 2.7 min.", "BoltzTraP2, band interpolation and Boltzmann transport (20 atoms, 7 bands, 746 irreducible k-points): 28 s on 4 vCPUs (AMD EPYC).", "Together these used 45 vCPU-minutes."]}}